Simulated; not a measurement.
{"material": "amorphous Ta₀.₈Hf₀.₂O₂.₄ on GaN", "family": "amorphous insulators on GaN and silicon carbide", "design": {"channel": "GaN", "host": "Ta", "guest": "Hf", "share": 0.2, "nitrogen": 0}, "what": "one periodic stack of amorphous Ta₀.₈Hf₀.₂O₂.₄ and GaN(0001), with two interfaces", "formula": "Ga120Hf6Ta24H18N120O81", "method": "Quenched from the melt with the learned potential PET-MAD, and partly relaxed in r²SCAN with the channel's inner planes held. The barriers use this stack's line-up, HSE06 edges for the channel, and dielectric-dependent PBE0 edges for the vibrating glass. The channel is two mirrored halves, whose backs are capped with hydrogen and face each other across a gap.", "check_against_measurements": {"summary": "Barriers for holes were compared with 18 photoemission values from three groups, mostly of simple oxides on GaN. A change of insulator within one group's values was 0.63 eV off, against 1.03 eV for predicting no change, but among the metal oxides alone it was hardly better than predicting no change. Barriers for electrons failed the same check (1.6 eV off, no better than no change), and oxynitrides, the interface's own dipole and the other properties are unchecked.", "properties": {"barrier for holes": {"bar": "missed, with an error in a change of 0.63 eV, where 0.5 was allowed and predicting no change gives 1.03", "least_change_taken_as_resolved": "0.65 eV"}}, "failed": {"barrier for electrons": "an error in a change of 1.63 eV, against a bar of 0.50 and 1.60 for predicting no change"}}, "known_limit": "Against 12 measured cases on GaN and SiC, ten of this method's conduction edges were within about 0.8 eV, as often high as low. MgO's was about 3 eV too low, and that of an oxide of Al and Ti 1.5 eV too high. So a change in the barrier for electrons between insulators was no better than predicting none.", "caveats": ["By our own rule, a cell is partly crystallised if its cations' strongest Bragg peak is over half a perfect crystal's. Glassy ones have 0.15 to 0.4 of it, and some lie between.", "The hybrid's gaps of these glasses can miss those of real films by about 2 eV either way. Silica's is 9.9 eV against a measured 8.9 (Afanas'ev and Stesmans, 2000), and MgO's barriers on GaN are 2.3 eV for holes and 0.1 for electrons, against a measured 1.2 and 2.8 (Supardan and colleagues, 2019)."], "against_photoemission": "This very pair wasn't compared. In the check's Ta₂O₅ on GaN, the insulator's conduction edge over the channel's valence edge is 0.78 eV above one group's measured value, and the barrier for holes is 0.44 eV above one group's measured value. This design may miss by another amount.", "quench_ps": 13.8, "partly_crystallised": false, "strongest_bragg_peak_of_the_cations": 0.384, "barriers_ev": {"electrons": 1.316, "holes": 1.284}, "r2scan_gap_at_one_k_point_ev": 2.431, "largest_force_left_ev_angstrom": 0.09, "structure_from_learned_potential": {"lattice_angstrom": [[9.567, 5.524, 0.0], [-9.567, 5.524, 0.0], [0.0, 0.0, 46.861]], "sites_fractional": [["Ga", 0.0002, 0.499, 0.5982], ["Ga", 0.1682, 0.8369, 0.5991], ["Ga", 0.0029, 0.0014, 0.5981], ["Ga", 0.1681, 0.3354, 0.5975], ["Ga", 0.3372, 0.6704, 0.6005], ["Ga", 0.3394, 0.1717, 0.5987], ["Ga", 0.5027, 0.5021, 0.5985], ["Ga", 0.6698, 0.8374, 0.5978], ["Ga", 0.499, 0.0005, 0.598], ["Ga", 0.67, 0.337, 0.5982], ["Ga", 0.8368, 0.6669, 0.5994], ["Ga", 0.8339, 0.1687, 0.5975], ["N", 0.1691, 0.6684, 0.5865], ["N", 0.3353, 0.0036, 0.5845], ["N", 0.1714, 0.1686, 0.5853], ["N", 0.3356, 0.5035, 0.586], ["N", 0.5011, 0.8349, 0.5846], ["N", 0.5034, 0.3364, 0.5844], ["N", 0.6703, 0.6697, 0.586], ["N", 0.8363, 0.0023, 0.5845], ["N", 0.6666, 0.1678, 0.5856], ["N", 0.8352, 0.5015, 0.5842], ["N", 0.0003, 0.8343, 0.5853], ["N", 0.0013, 0.3343, 0.5841], ["Ga", 0.1674, 0.667, 0.5441], ["Ga", 0.3335, 0.0006, 0.5433], ["Ga", 0.1676, 0.1667, 0.5434], ["Ga", 0.3339, 0.501, 0.5437], ["Ga", 0.4997, 0.8333, 0.5433], ["Ga", 0.5003, 0.3334, 0.5432], ["Ga", 0.6676, 0.667, 0.5438], ["Ga", 0.8338, 0.0002, 0.5431], ["Ga", 0.6665, 0.1668, 0.5434], ["Ga", 0.8335, 0.5003, 0.5432], ["Ga", 0.9999, 0.8332, 0.5436], ["Ga", 0.0001, 0.3337, 0.5429], ["N", 0.0, 0.5, 0.5297], ["N", 0.1667, 0.8333, 0.5297], ["N", 0.0, 0.0, 0.5297], ["N", 0.1667, 0.3333, 0.5297], ["N", 0.3333, 0.6667, 0.5297], ["N", 0.3333, 0.1667, 0.5297], ["N", 0.5, 0.5, 0.5297], ["N", 0.6667, 0.8333, 0.5297], ["N", 0.5, 0.0, 0.5297], ["N", 0.6667, 0.3333, 0.5297], ["N", 0.8333, 0.6667, 0.5297], ["N", 0.8333, 0.1667, 0.5297], ["Ga", 0.0, 0.5, 0.4879], ["Ga", 0.1667, 0.8333, 0.4879], ["Ga", 0.0, 0.0, 0.4879], ["Ga", 0.1667, 0.3333, 0.4879], ["Ga", 0.3333, 0.6667, 0.4879], ["Ga", 0.3333, 0.1667, 0.4879], ["Ga", 0.5, 0.5, 0.4879], ["Ga", 0.6667, 0.8333, 0.4879], ["Ga", 0.5, 0.0, 0.4879], ["Ga", 0.6667, 0.3333, 0.4879], ["Ga", 0.8333, 0.6667, 0.4879], ["Ga", 0.8333, 0.1667, 0.4879], ["N", 0.1667, 0.6667, 0.4742], ["N", 0.3333, 1.0, 0.4742], ["N", 0.1667, 0.1667, 0.4742], ["N", 0.3333, 0.5, 0.4742], ["N", 0.5, 0.8333, 0.4742], ["N", 0.5, 0.3333, 0.4742], ["N", 0.6667, 0.6667, 0.4742], ["N", 0.8333, 1.0, 0.4742], ["N", 0.6667, 0.1667, 0.4742], ["N", 0.8333, 0.5, 0.4742], ["N", 0.0, 0.8333, 0.4742], ["N", 1.0, 0.3333, 0.4742], ["Ga", 0.1667, 0.6667, 0.4325], ["Ga", 0.3333, 1.0, 0.4325], ["Ga", 0.1667, 0.1667, 0.4325], ["Ga", 0.3333, 0.5, 0.4325], ["Ga", 0.5, 0.8333, 0.4325], ["Ga", 0.5, 0.3333, 0.4325], ["Ga", 0.6667, 0.6667, 0.4325], ["Ga", 0.8333, 1.0, 0.4325], ["Ga", 0.6667, 0.1667, 0.4325], ["Ga", 0.8333, 0.5, 0.4325], ["Ga", 0.0, 0.8333, 0.4325], ["Ga", 1.0, 0.3333, 0.4325], ["N", 0.0, 0.5, 0.4188], ["N", 0.1667, 0.8333, 0.4188], ["N", 0.0, 0.0, 0.4188], ["N", 0.1667, 0.3333, 0.4188], ["N", 0.3333, 0.6667, 0.4188], ["N", 0.3333, 0.1667, 0.4188], ["N", 0.5, 0.5, 0.4188], ["N", 0.6667, 0.8333, 0.4188], ["N", 0.5, 0.0, 0.4188], ["N", 0.6667, 0.3333, 0.4188], ["N", 0.8333, 0.6667, 0.4188], ["N", 0.8333, 0.1667, 0.4188], ["Ga", 0.0, 0.5, 0.3771], ["Ga", 0.1667, 0.8333, 0.3771], ["Ga", 0.0, 0.0, 0.3771], ["Ga", 0.1667, 0.3333, 0.3771], ["Ga", 0.3333, 0.6667, 0.3771], ["Ga", 0.3333, 0.1667, 0.3771], ["Ga", 0.5, 0.5, 0.3771], ["Ga", 0.6667, 0.8333, 0.3771], ["Ga", 0.5, 0.0, 0.3771], ["Ga", 0.6667, 0.3333, 0.3771], ["Ga", 0.8333, 0.6667, 0.3771], ["Ga", 0.8333, 0.1667, 0.3771], ["N", 0.1667, 0.6667, 0.3634], ["N", 0.3333, 1.0, 0.3634], ["N", 0.1667, 0.1667, 0.3634], ["N", 0.3333, 0.5, 0.3634], ["N", 0.5, 0.8333, 0.3634], ["N", 0.5, 0.3333, 0.3634], ["N", 0.6667, 0.6667, 0.3634], ["N", 0.8333, 1.0, 0.3634], ["N", 0.6667, 0.1667, 0.3634], ["N", 0.8333, 0.5, 0.3634], ["N", 0.0, 0.8333, 0.3634], ["N", 1.0, 0.3333, 0.3634], ["H", 0.3333, 1.0, 0.3416], ["H", 0.1667, 0.1667, 0.3416], ["H", 0.3333, 0.5, 0.3416], ["H", 0.5, 0.8333, 0.3416], ["H", 0.6667, 0.6667, 0.3416], ["H", 0.6667, 0.1667, 0.3416], ["H", 0.8333, 0.5, 0.3416], ["H", 0.0, 0.8333, 0.3416], ["H", 1.0, 0.3333, 0.3416], ["Ga", 0.9973, 0.4967, 0.0001], ["Ga", 0.1645, 0.8323, 0.999], ["Ga", 0.0025, 0.999, 0.9986], ["Ga", 0.1686, 0.333, 0.9992], ["Ga", 0.3325, 0.6667, 0.0018], ["Ga", 0.3316, 0.1657, 0.0003], ["Ga", 0.4991, 0.4998, 0.0029], ["Ga", 0.6652, 0.8338, 0.0004], ["Ga", 0.4956, 0.9976, 0.0008], ["Ga", 0.6644, 0.3321, 0.0013], ["Ga", 0.8276, 0.6636, 0.0005], ["Ga", 0.8305, 0.1656, 0.0002], ["N", 0.1623, 0.6653, 0.0134], ["N", 0.3296, 0.998, 0.0137], ["N", 0.1649, 0.1655, 0.0137], ["N", 0.3306, 0.4999, 0.0145], ["N", 0.4993, 0.8331, 0.0146], ["N", 0.4978, 0.3304, 0.0145], ["N", 0.6649, 0.6691, 0.0146], ["N", 0.8363, 0.0004, 0.0127], ["N", 0.6635, 0.1639, 0.0143], ["N", 0.8322, 0.4999, 0.0142], ["N", 0.9975, 0.8304, 0.0128], ["N", 0.0001, 0.3303, 0.013], ["Ga", 0.1657, 0.6667, 0.0552], ["Ga", 0.3328, 0.9997, 0.0553], ["Ga", 0.1663, 0.1665, 0.0551], ["Ga", 0.3324, 0.4997, 0.0558], ["Ga", 0.5003, 0.8334, 0.0558], ["Ga", 0.4996, 0.3322, 0.0558], ["Ga", 0.6669, 0.6676, 0.0558], ["Ga", 0.8345, 0.0003, 0.0548], ["Ga", 0.6663, 0.1662, 0.0556], ["Ga", 0.8335, 0.5003, 0.0555], ["Ga", 0.0, 0.8332, 0.0548], ["Ga", 0.0005, 0.3328, 0.055], ["N", 0.0, 0.5, 0.0691], ["N", 0.1667, 0.8333, 0.0691], ["N", 0.0, 0.0, 0.0691], ["N", 0.1667, 0.3333, 0.0691], ["N", 0.3333, 0.6667, 0.0691], ["N", 0.3333, 0.1667, 0.0691], ["N", 0.5, 0.5, 0.0691], ["N", 0.6667, 0.8333, 0.0691], ["N", 0.5, 0.0, 0.0691], ["N", 0.6667, 0.3333, 0.0691], ["N", 0.8333, 0.6667, 0.0691], ["N", 0.8333, 0.1667, 0.0691], ["Ga", 0.0, 0.5, 0.1108], ["Ga", 0.1667, 0.8333, 0.1108], ["Ga", 0.0, 0.0, 0.1108], ["Ga", 0.1667, 0.3333, 0.1108], ["Ga", 0.3333, 0.6667, 0.1108], ["Ga", 0.3333, 0.1667, 0.1108], ["Ga", 0.5, 0.5, 0.1108], ["Ga", 0.6667, 0.8333, 0.1108], ["Ga", 0.5, 0.0, 0.1108], ["Ga", 0.6667, 0.3333, 0.1108], ["Ga", 0.8333, 0.6667, 0.1108], ["Ga", 0.8333, 0.1667, 0.1108], ["N", 0.1667, 0.6667, 0.1245], ["N", 0.3333, 1.0, 0.1245], ["N", 0.1667, 0.1667, 0.1245], ["N", 0.3333, 0.5, 0.1245], ["N", 0.5, 0.8333, 0.1245], ["N", 0.5, 0.3333, 0.1245], ["N", 0.6667, 0.6667, 0.1245], ["N", 0.8333, 1.0, 0.1245], ["N", 0.6667, 0.1667, 0.1245], ["N", 0.8333, 0.5, 0.1245], ["N", 0.0, 0.8333, 0.1245], ["N", 1.0, 0.3333, 0.1245], ["Ga", 0.1667, 0.6667, 0.1663], ["Ga", 0.3333, 1.0, 0.1663], ["Ga", 0.1667, 0.1667, 0.1663], ["Ga", 0.3333, 0.5, 0.1663], ["Ga", 0.5, 0.8333, 0.1663], ["Ga", 0.5, 0.3333, 0.1663], ["Ga", 0.6667, 0.6667, 0.1663], ["Ga", 0.8333, 1.0, 0.1663], ["Ga", 0.6667, 0.1667, 0.1663], ["Ga", 0.8333, 0.5, 0.1663], ["Ga", 0.0, 0.8333, 0.1663], ["Ga", 1.0, 0.3333, 0.1663], ["N", 0.0, 0.5, 0.1799], ["N", 0.1667, 0.8333, 0.1799], ["N", 0.0, 0.0, 0.1799], ["N", 0.1667, 0.3333, 0.1799], ["N", 0.3333, 0.6667, 0.1799], ["N", 0.3333, 0.1667, 0.1799], ["N", 0.5, 0.5, 0.1799], ["N", 0.6667, 0.8333, 0.1799], ["N", 0.5, 0.0, 0.1799], ["N", 0.6667, 0.3333, 0.1799], ["N", 0.8333, 0.6667, 0.1799], ["N", 0.8333, 0.1667, 0.1799], ["Ga", 0.0, 0.5, 0.2217], ["Ga", 0.1667, 0.8333, 0.2217], ["Ga", 0.0, 0.0, 0.2217], ["Ga", 0.1667, 0.3333, 0.2217], ["Ga", 0.3333, 0.6667, 0.2217], ["Ga", 0.3333, 0.1667, 0.2217], ["Ga", 0.5, 0.5, 0.2217], ["Ga", 0.6667, 0.8333, 0.2217], ["Ga", 0.5, 0.0, 0.2217], ["Ga", 0.6667, 0.3333, 0.2217], ["Ga", 0.8333, 0.6667, 0.2217], ["Ga", 0.8333, 0.1667, 0.2217], ["N", 0.1667, 0.6667, 0.2354], ["N", 0.3333, 1.0, 0.2354], ["N", 0.1667, 0.1667, 0.2354], ["N", 0.3333, 0.5, 0.2354], ["N", 0.5, 0.8333, 0.2354], ["N", 0.5, 0.3333, 0.2354], ["N", 0.6667, 0.6667, 0.2354], ["N", 0.8333, 1.0, 0.2354], ["N", 0.6667, 0.1667, 0.2354], ["N", 0.8333, 0.5, 0.2354], ["N", 0.0, 0.8333, 0.2354], ["N", 1.0, 0.3333, 0.2354], ["H", 0.3333, 1.0, 0.2571], ["H", 0.1667, 0.1667, 0.2571], ["H", 0.3333, 0.5, 0.2571], ["H", 0.5, 0.8333, 0.2571], ["H", 0.6667, 0.6667, 0.2571], ["H", 0.6667, 0.1667, 0.2571], ["H", 0.8333, 0.5, 0.2571], ["H", 0.0, 0.8333, 0.2571], ["H", 1.0, 0.3333, 0.2571], ["O", 0.7957, 0.2997, 0.8519], ["O", 0.3308, 0.4957, 0.9122], ["O", 0.509, 0.482, 0.6374], ["O", 0.8533, 0.6469, 0.6383], ["Ta", 0.8212, 0.3565, 0.9379], ["O", 0.6605, 0.8572, 0.637], ["O", 0.509, 0.1822, 0.6861], ["O", 0.2175, 0.527, 0.6969], ["Ta", 0.1817, 0.0249, 0.9347], ["Ta", 0.8569, 0.5112, 0.6609], ["Ta", 0.2482, 0.1966, 0.8709], ["O", 0.3043, 0.2133, 0.9129], ["O", 0.839, 0.9012, 0.7983], ["Hf", 0.5002, 0.5714, 0.8802], ["Ta", 0.2631, 0.3869, 0.7112], ["O", 0.3938, 0.3693, 0.8626], ["O", 0.7679, 0.6346, 0.7988], ["O", 0.4954, 0.4891, 0.9645], ["O", 0.709, 0.0759, 0.733], ["O", 0.0199, 0.9261, 0.738], ["O", 0.823, 0.3317, 0.6874], ["O", 0.0558, 0.4741, 0.8528], ["O", 0.2895, 0.2974, 0.7955], ["O", 0.5903, 0.0542, 0.8674], ["Ta", 0.7135, 0.9275, 0.7137], ["O", 0.6777, 0.1796, 0.916], ["O", 0.6809, 0.3371, 0.9626], ["O", 0.3217, 0.1639, 0.9607], ["O", 0.3481, 0.7999, 0.8011], ["O", 0.32, 0.5734, 0.863], ["O", 0.7908, 0.6558, 0.9622], ["O", 0.0652, 0.8261, 0.7859], ["Ta", 0.3894, 0.6944, 0.8281], ["O", 0.8445, 0.1695, 0.6372], ["O", 0.5543, 0.7783, 0.695], ["O", 0.7453, 0.8298, 0.7417], ["O", 0.2058, 0.338, 0.9606], ["O", 0.4659, 0.8772, 0.9123], ["O", 0.1835, 0.8755, 0.6369], ["Ta", 0.6702, 0.195, 0.705], ["O", 0.9479, 0.2371, 0.8095], ["O", 0.37, 0.6956, 0.6398], ["Ta", 0.6456, 0.9997, 0.9402], ["Ta", 0.7039, 0.7139, 0.8265], ["O", 0.3243, 0.4873, 0.7457], ["O", 0.6718, 0.7301, 0.9034], ["O", 0.81, 0.4908, 0.9152], ["O", 0.2051, 0.218, 0.7337], ["O", 0.4842, 0.9796, 0.9613], ["O", 0.8562, 0.8614, 0.8501], ["O", 0.5298, 0.6555, 0.8034], ["O", 0.6447, 0.0301, 0.6826], ["O", 0.14, 0.2953, 0.8809], ["O", 0.8717, 0.0923, 0.8616], ["Ta", 0.7797, 0.1761, 0.8811], ["O", 0.6659, 0.8709, 0.9616], ["O", 0.48, 0.9837, 0.6381], ["O", 0.0873, 0.2437, 0.6923], ["Ta", 0.1445, 0.4639, 0.8859], ["O", 0.5652, 0.7571, 0.85], ["Hf", 0.8643, 0.9076, 0.8915], ["Ta", 0.4024, 0.9626, 0.8779], ["O", 0.7941, 0.1615, 0.9608], ["O", 0.3786, 0.1877, 0.6387], ["O", 0.6674, 0.3027, 0.7389], ["O", 0.2739, 0.9357, 0.9116], ["O", 0.6872, 0.4783, 0.6836], ["O", 0.6774, 0.3574, 0.638], ["Ta", 0.3843, 0.4672, 0.7833], ["O", 0.7687, 0.0113, 0.9087], ["O", 0.3335, 0.8438, 0.6854], ["O", 0.0766, 0.031, 0.9004], ["O", 0.0387, 0.5496, 0.7987], ["O", 0.2764, 0.5326, 0.8065], ["Ta", 0.7104, 0.4433, 0.7665], ["O", 0.9108, 0.7698, 0.9096], ["O", 0.8906, 0.0027, 0.6936], ["O", 0.8461, 0.6046, 0.7492], ["Hf", 0.3274, 0.0077, 0.6611], ["O", 0.1411, 0.3149, 0.6366], ["Ta", 0.5189, 0.8474, 0.6589], ["O", 0.7706, 0.3732, 0.7972], ["Ta", 0.1882, 0.6777, 0.701], ["O", 0.1889, 0.7086, 0.7394], ["O", 0.5466, 0.4504, 0.77], ["O", 0.0136, 0.6314, 0.6876], ["Hf", 0.9467, 0.0619, 0.8253], ["O", 0.1814, 0.8497, 0.9585], ["Ta", 0.9924, 0.1692, 0.6547], ["Ta", 0.3613, 0.3801, 0.9376], ["O", 0.3312, 0.8111, 0.8549], ["O", 0.3423, 0.0851, 0.865], ["Ta", 0.9239, 0.3847, 0.8202], ["O", 0.4016, 0.3852, 0.6908], ["O", 0.9713, 0.4771, 0.6369], ["O", 0.0373, 0.9949, 0.9595], ["O", 0.939, 0.3355, 0.9033], ["Hf", 0.1651, 0.7278, 0.7816], ["Ta", 0.5282, 0.3636, 0.6622], ["Ta", 0.2907, 0.7823, 0.9349], ["O", 0.9747, 0.4653, 0.9614], ["Hf", 0.8839, 0.7919, 0.7679], ["O", 0.6541, 0.578, 0.8534], ["Ta", 0.0811, 0.0619, 0.7116], ["Ta", 0.7467, 0.6181, 0.9243], ["O", 0.128, 0.1091, 0.8391], ["O", 0.1812, 0.6312, 0.9109], ["O", 0.3233, 0.6869, 0.9631], ["O", 0.0029, 0.0255, 0.6376], ["O", 0.1926, 0.0265, 0.6888], ["O", 0.5516, 0.4734, 0.9127]]}, "structure_after_r2scan": {"lattice_angstrom": [[9.567, 5.524, 0.0], [-9.567, 5.524, 0.0], [0.0, 0.0, 46.861]], "sites_fractional": [["Ga", 0.999, 0.4977, 0.5982], ["Ga", 0.1679, 0.8367, 0.5989], ["Ga", 0.0022, 0.0011, 0.5982], ["Ga", 0.1668, 0.334, 0.5977], ["Ga", 0.3364, 0.6698, 0.6004], ["Ga", 0.3393, 0.1709, 0.5988], ["Ga", 0.5021, 0.5012, 0.5985], ["Ga", 0.6691, 0.8371, 0.5978], ["Ga", 0.4988, 0.9998, 0.5981], ["Ga", 0.6695, 0.3365, 0.5984], ["Ga", 0.8367, 0.6662, 0.5995], ["Ga", 0.8336, 0.1682, 0.5976], ["N", 0.1682, 0.6677, 0.5864], ["N", 0.3354, 0.0035, 0.5845], ["N", 0.1712, 0.168, 0.5853], ["N", 0.3348, 0.5024, 0.586], ["N", 0.5007, 0.8344, 0.5845], ["N", 0.5032, 0.3358, 0.5844], ["N", 0.67, 0.6692, 0.5861], ["N", 0.8358, 0.0019, 0.5845], ["N", 0.6664, 0.1676, 0.5855], ["N", 0.8345, 0.5009, 0.5841], ["N", 0.9998, 0.8341, 0.5853], ["N", 0.0008, 0.3335, 0.584], ["Ga", 0.1672, 0.6669, 0.5441], ["Ga", 0.3337, 0.0007, 0.5433], ["Ga", 0.1677, 0.1667, 0.5435], ["Ga", 0.3336, 0.5008, 0.5438], ["Ga", 0.4997, 0.8333, 0.5433], ["Ga", 0.5004, 0.3334, 0.5432], ["Ga", 0.6676, 0.667, 0.5438], ["Ga", 0.8337, 0.0002, 0.5431], ["Ga", 0.6664, 0.1669, 0.5435], ["Ga", 0.8334, 0.5002, 0.5432], ["Ga", 0.9998, 0.8332, 0.5436], ["Ga", 0.0, 0.3335, 0.5429], ["N", 0.0, 0.5, 0.5297], ["N", 0.1667, 0.8333, 0.5297], ["N", 0.0, 0.0, 0.5297], ["N", 0.1667, 0.3333, 0.5297], ["N", 0.3333, 0.6667, 0.5297], ["N", 0.3333, 0.1667, 0.5297], ["N", 0.5, 0.5, 0.5297], ["N", 0.6667, 0.8333, 0.5297], ["N", 0.5, 0.0, 0.5297], ["N", 0.6667, 0.3333, 0.5297], ["N", 0.8333, 0.6667, 0.5297], ["N", 0.8333, 0.1667, 0.5297], ["Ga", 0.0, 0.5, 0.4879], ["Ga", 0.1667, 0.8333, 0.4879], ["Ga", 0.0, 0.0, 0.4879], ["Ga", 0.1667, 0.3333, 0.4879], ["Ga", 0.3333, 0.6667, 0.4879], ["Ga", 0.3333, 0.1667, 0.4879], ["Ga", 0.5, 0.5, 0.4879], ["Ga", 0.6667, 0.8333, 0.4879], ["Ga", 0.5, 0.0, 0.4879], ["Ga", 0.6667, 0.3333, 0.4879], ["Ga", 0.8333, 0.6667, 0.4879], ["Ga", 0.8333, 0.1667, 0.4879], ["N", 0.1667, 0.6667, 0.4742], ["N", 0.3333, 1.0, 0.4742], ["N", 0.1667, 0.1667, 0.4742], ["N", 0.3333, 0.5, 0.4742], ["N", 0.5, 0.8333, 0.4742], ["N", 0.5, 0.3333, 0.4742], ["N", 0.6667, 0.6667, 0.4742], ["N", 0.8333, 1.0, 0.4742], ["N", 0.6667, 0.1667, 0.4742], ["N", 0.8333, 0.5, 0.4742], ["N", 0.0, 0.8333, 0.4742], ["N", 1.0, 0.3333, 0.4742], ["Ga", 0.1667, 0.6667, 0.4325], ["Ga", 0.3333, 1.0, 0.4325], ["Ga", 0.1667, 0.1667, 0.4325], ["Ga", 0.3333, 0.5, 0.4325], ["Ga", 0.5, 0.8333, 0.4325], ["Ga", 0.5, 0.3333, 0.4325], ["Ga", 0.6667, 0.6667, 0.4325], ["Ga", 0.8333, 1.0, 0.4325], ["Ga", 0.6667, 0.1667, 0.4325], ["Ga", 0.8333, 0.5, 0.4325], ["Ga", 0.0, 0.8333, 0.4325], ["Ga", 1.0, 0.3333, 0.4325], ["N", 0.0, 0.5, 0.4188], ["N", 0.1667, 0.8333, 0.4188], ["N", 0.0, 0.0, 0.4188], ["N", 0.1667, 0.3333, 0.4188], ["N", 0.3333, 0.6667, 0.4188], ["N", 0.3333, 0.1667, 0.4188], ["N", 0.5, 0.5, 0.4188], ["N", 0.6667, 0.8333, 0.4188], ["N", 0.5, 0.0, 0.4188], ["N", 0.6667, 0.3333, 0.4188], ["N", 0.8333, 0.6667, 0.4188], ["N", 0.8333, 0.1667, 0.4188], ["Ga", 0.0, 0.5, 0.3771], ["Ga", 0.1667, 0.8333, 0.3771], ["Ga", 0.0, 0.0, 0.3771], ["Ga", 0.1667, 0.3333, 0.3771], ["Ga", 0.3333, 0.6667, 0.3771], ["Ga", 0.3333, 0.1667, 0.3771], ["Ga", 0.5, 0.5, 0.3771], ["Ga", 0.6667, 0.8333, 0.3771], ["Ga", 0.5, 0.0, 0.3771], ["Ga", 0.6667, 0.3333, 0.3771], ["Ga", 0.8333, 0.6667, 0.3771], ["Ga", 0.8333, 0.1667, 0.3771], ["N", 0.1667, 0.6667, 0.3634], ["N", 0.3333, 1.0, 0.3634], ["N", 0.1667, 0.1667, 0.3634], ["N", 0.3333, 0.5, 0.3634], ["N", 0.5, 0.8333, 0.3634], ["N", 0.5, 0.3333, 0.3634], ["N", 0.6667, 0.6667, 0.3634], ["N", 0.8333, 1.0, 0.3634], ["N", 0.6667, 0.1667, 0.3634], ["N", 0.8333, 0.5, 0.3634], ["N", 0.0, 0.8333, 0.3634], ["N", 1.0, 0.3333, 0.3634], ["H", 0.3333, 1.0, 0.3416], ["H", 0.1667, 0.1667, 0.3416], ["H", 0.3333, 0.5, 0.3416], ["H", 0.5, 0.8333, 0.3416], ["H", 0.6667, 0.6667, 0.3416], ["H", 0.6667, 0.1667, 0.3416], ["H", 0.8333, 0.5, 0.3416], ["H", 0.0, 0.8333, 0.3416], ["H", 1.0, 0.3333, 0.3416], ["Ga", 0.997, 0.496, 1.0], ["Ga", 0.1643, 0.8316, 0.9989], ["Ga", 0.0028, 0.9985, 0.9984], ["Ga", 0.1686, 0.3326, 0.9993], ["Ga", 0.3327, 0.6667, 0.0016], ["Ga", 0.3316, 0.1653, 0.0], ["Ga", 0.4994, 0.4999, 0.0026], ["Ga", 0.6652, 0.8336, 0.0004], ["Ga", 0.4962, 0.9977, 0.0007], ["Ga", 0.6646, 0.3318, 0.001], ["Ga", 0.828, 0.6636, 0.0003], ["Ga", 0.8306, 0.165, 0.0001], ["N", 0.1624, 0.6649, 0.0133], ["N", 0.3297, 0.9977, 0.0135], ["N", 0.1652, 0.165, 0.0136], ["N", 0.3311, 0.5, 0.0144], ["N", 0.4994, 0.8331, 0.0146], ["N", 0.4979, 0.3303, 0.0143], ["N", 0.6653, 0.6688, 0.0144], ["N", 0.8367, 0.0001, 0.0125], ["N", 0.6641, 0.1641, 0.0142], ["N", 0.8322, 0.4996, 0.014], ["N", 0.9978, 0.8302, 0.0127], ["N", 0.0001, 0.3299, 0.013], ["Ga", 0.1656, 0.6667, 0.0551], ["Ga", 0.3328, 0.9998, 0.0552], ["Ga", 0.1663, 0.1664, 0.055], ["Ga", 0.3325, 0.4998, 0.0557], ["Ga", 0.5002, 0.8335, 0.0557], ["Ga", 0.4996, 0.3322, 0.0557], ["Ga", 0.6669, 0.6675, 0.0557], ["Ga", 0.8345, 0.0003, 0.0548], ["Ga", 0.6663, 0.1662, 0.0555], ["Ga", 0.8334, 0.5002, 0.0554], ["Ga", 0.9999, 0.8331, 0.0548], ["Ga", 0.0004, 0.3328, 0.055], ["N", 0.0, 0.5, 0.0691], ["N", 0.1667, 0.8333, 0.0691], ["N", 0.0, 0.0, 0.0691], ["N", 0.1667, 0.3333, 0.0691], ["N", 0.3333, 0.6667, 0.0691], ["N", 0.3333, 0.1667, 0.0691], ["N", 0.5, 0.5, 0.0691], ["N", 0.6667, 0.8333, 0.0691], ["N", 0.5, 0.0, 0.0691], ["N", 0.6667, 0.3333, 0.0691], ["N", 0.8333, 0.6667, 0.0691], ["N", 0.8333, 0.1667, 0.0691], ["Ga", 0.0, 0.5, 0.1108], ["Ga", 0.1667, 0.8333, 0.1108], ["Ga", 0.0, 0.0, 0.1108], ["Ga", 0.1667, 0.3333, 0.1108], ["Ga", 0.3333, 0.6667, 0.1108], ["Ga", 0.3333, 0.1667, 0.1108], ["Ga", 0.5, 0.5, 0.1108], ["Ga", 0.6667, 0.8333, 0.1108], ["Ga", 0.5, 0.0, 0.1108], ["Ga", 0.6667, 0.3333, 0.1108], ["Ga", 0.8333, 0.6667, 0.1108], ["Ga", 0.8333, 0.1667, 0.1108], ["N", 0.1667, 0.6667, 0.1245], ["N", 0.3333, 1.0, 0.1245], ["N", 0.1667, 0.1667, 0.1245], ["N", 0.3333, 0.5, 0.1245], ["N", 0.5, 0.8333, 0.1245], ["N", 0.5, 0.3333, 0.1245], ["N", 0.6667, 0.6667, 0.1245], ["N", 0.8333, 1.0, 0.1245], ["N", 0.6667, 0.1667, 0.1245], ["N", 0.8333, 0.5, 0.1245], ["N", 0.0, 0.8333, 0.1245], ["N", 1.0, 0.3333, 0.1245], ["Ga", 0.1667, 0.6667, 0.1663], ["Ga", 0.3333, 1.0, 0.1663], ["Ga", 0.1667, 0.1667, 0.1663], ["Ga", 0.3333, 0.5, 0.1663], ["Ga", 0.5, 0.8333, 0.1663], ["Ga", 0.5, 0.3333, 0.1663], ["Ga", 0.6667, 0.6667, 0.1663], ["Ga", 0.8333, 1.0, 0.1663], ["Ga", 0.6667, 0.1667, 0.1663], ["Ga", 0.8333, 0.5, 0.1663], ["Ga", 0.0, 0.8333, 0.1663], ["Ga", 1.0, 0.3333, 0.1663], ["N", 0.0, 0.5, 0.1799], ["N", 0.1667, 0.8333, 0.1799], ["N", 0.0, 0.0, 0.1799], ["N", 0.1667, 0.3333, 0.1799], ["N", 0.3333, 0.6667, 0.1799], ["N", 0.3333, 0.1667, 0.1799], ["N", 0.5, 0.5, 0.1799], ["N", 0.6667, 0.8333, 0.1799], ["N", 0.5, 0.0, 0.1799], ["N", 0.6667, 0.3333, 0.1799], ["N", 0.8333, 0.6667, 0.1799], ["N", 0.8333, 0.1667, 0.1799], ["Ga", 0.0, 0.5, 0.2217], ["Ga", 0.1667, 0.8333, 0.2217], ["Ga", 0.0, 0.0, 0.2217], ["Ga", 0.1667, 0.3333, 0.2217], ["Ga", 0.3333, 0.6667, 0.2217], ["Ga", 0.3333, 0.1667, 0.2217], ["Ga", 0.5, 0.5, 0.2217], ["Ga", 0.6667, 0.8333, 0.2217], ["Ga", 0.5, 0.0, 0.2217], ["Ga", 0.6667, 0.3333, 0.2217], ["Ga", 0.8333, 0.6667, 0.2217], ["Ga", 0.8333, 0.1667, 0.2217], ["N", 0.1667, 0.6667, 0.2354], ["N", 0.3333, 1.0, 0.2354], ["N", 0.1667, 0.1667, 0.2354], ["N", 0.3333, 0.5, 0.2354], ["N", 0.5, 0.8333, 0.2354], ["N", 0.5, 0.3333, 0.2354], ["N", 0.6667, 0.6667, 0.2354], ["N", 0.8333, 1.0, 0.2354], ["N", 0.6667, 0.1667, 0.2354], ["N", 0.8333, 0.5, 0.2354], ["N", 0.0, 0.8333, 0.2354], ["N", 1.0, 0.3333, 0.2354], ["H", 0.3333, 1.0, 0.2571], ["H", 0.1667, 0.1667, 0.2571], ["H", 0.3333, 0.5, 0.2571], ["H", 0.5, 0.8333, 0.2571], ["H", 0.6667, 0.6667, 0.2571], ["H", 0.6667, 0.1667, 0.2571], ["H", 0.8333, 0.5, 0.2571], ["H", 0.0, 0.8333, 0.2571], ["H", 1.0, 0.3333, 0.2571], ["O", 0.7999, 0.2941, 0.8519], ["O", 0.3268, 0.4852, 0.912], ["O", 0.5076, 0.4797, 0.6372], ["O", 0.854, 0.6447, 0.6381], ["Ta", 0.8208, 0.3513, 0.938], ["O", 0.6585, 0.8571, 0.6368], ["O", 0.5059, 0.1832, 0.6862], ["O", 0.2196, 0.5246, 0.6984], ["Ta", 0.1815, 0.0215, 0.9344], ["Ta", 0.8556, 0.5084, 0.6609], ["Ta", 0.2485, 0.1908, 0.8705], ["O", 0.3009, 0.2084, 0.9124], ["O", 0.8326, 0.8892, 0.7981], ["Hf", 0.499, 0.562, 0.8802], ["Ta", 0.2637, 0.382, 0.7121], ["O", 0.3909, 0.3629, 0.8602], ["O", 0.7533, 0.6197, 0.7976], ["O", 0.4967, 0.489, 0.9641], ["O", 0.7106, 0.0795, 0.7331], ["O", 0.0119, 0.9187, 0.7377], ["O", 0.8193, 0.3293, 0.6882], ["O", 0.058, 0.4714, 0.8525], ["O", 0.2295, 0.2578, 0.7912], ["O", 0.5933, 0.0496, 0.8672], ["Ta", 0.7102, 0.9282, 0.7137], ["O", 0.6799, 0.175, 0.9157], ["O", 0.6794, 0.333, 0.9622], ["O", 0.3229, 0.1651, 0.9602], ["O", 0.341, 0.7803, 0.8002], ["O", 0.323, 0.5728, 0.8642], ["O", 0.793, 0.6528, 0.9619], ["O", 0.0522, 0.8116, 0.7852], ["Ta", 0.3872, 0.6828, 0.8279], ["O", 0.8418, 0.1668, 0.6371], ["O", 0.5536, 0.7765, 0.6945], ["O", 0.7401, 0.8299, 0.7415], ["O", 0.2053, 0.3364, 0.9608], ["O", 0.4665, 0.8743, 0.9124], ["O", 0.1851, 0.8769, 0.6365], ["Ta", 0.6662, 0.1958, 0.7064], ["O", 0.9461, 0.2274, 0.8097], ["O", 0.3679, 0.6954, 0.6394], ["Ta", 0.6456, 0.9966, 0.9401], ["Ta", 0.6964, 0.7074, 0.8257], ["O", 0.3208, 0.4746, 0.7478], ["O", 0.671, 0.7227, 0.9026], ["O", 0.8095, 0.4845, 0.9146], ["O", 0.2104, 0.2096, 0.7326], ["O", 0.4872, 0.9814, 0.9612], ["O", 0.8534, 0.8528, 0.8496], ["O", 0.5182, 0.6405, 0.8034], ["O", 0.6355, 0.027, 0.6835], ["O", 0.1406, 0.2914, 0.8792], ["O", 0.8739, 0.0838, 0.8614], ["Ta", 0.7826, 0.1693, 0.8809], ["O", 0.6654, 0.8675, 0.9616], ["O", 0.4805, 0.9842, 0.6379], ["O", 0.0899, 0.2413, 0.6925], ["Ta", 0.1437, 0.4579, 0.886], ["O", 0.5661, 0.7552, 0.849], ["Hf", 0.8628, 0.9007, 0.8909], ["Ta", 0.4054, 0.9592, 0.8775], ["O", 0.7959, 0.1593, 0.9606], ["O", 0.3771, 0.1863, 0.6387], ["O", 0.6569, 0.2972, 0.7401], ["O", 0.2754, 0.9335, 0.9114], ["O", 0.6875, 0.4801, 0.6832], ["O", 0.6751, 0.3546, 0.6381], ["Ta", 0.356, 0.4314, 0.7855], ["O", 0.7683, 0.005, 0.9086], ["O", 0.3326, 0.8407, 0.685], ["O", 0.0764, 0.0238, 0.8999], ["O", 0.0419, 0.538, 0.7967], ["O", 0.2681, 0.5066, 0.8105], ["Ta", 0.6962, 0.4334, 0.7694], ["O", 0.9094, 0.763, 0.9093], ["O", 0.8876, 0.0041, 0.6937], ["O", 0.8189, 0.5906, 0.7482], ["Hf", 0.3267, 0.0064, 0.6613], ["O", 0.1365, 0.3113, 0.6366], ["Ta", 0.5167, 0.8461, 0.659], ["O", 0.7731, 0.3687, 0.7975], ["Ta", 0.1883, 0.6745, 0.7008], ["O", 0.185, 0.7074, 0.739], ["O", 0.5181, 0.4072, 0.7768], ["O", 0.0146, 0.6268, 0.6867], ["Hf", 0.948, 0.0522, 0.8247], ["O", 0.1808, 0.8478, 0.9584], ["Ta", 0.9884, 0.1666, 0.6551], ["Ta", 0.3601, 0.3739, 0.9383], ["O", 0.3342, 0.8093, 0.8541], ["O", 0.3467, 0.0836, 0.865], ["Ta", 0.9274, 0.3777, 0.8201], ["O", 0.4039, 0.3871, 0.691], ["O", 0.9665, 0.4708, 0.6365], ["O", 0.0384, 0.9939, 0.9593], ["O", 0.9414, 0.3301, 0.9034], ["Hf", 0.1596, 0.7206, 0.7811], ["Ta", 0.5266, 0.3625, 0.6625], ["Ta", 0.2898, 0.7795, 0.9347], ["O", 0.9738, 0.4619, 0.9613], ["Hf", 0.8735, 0.7795, 0.7669], ["O", 0.6519, 0.5727, 0.8528], ["Ta", 0.0781, 0.0555, 0.7113], ["Ta", 0.7463, 0.6117, 0.9242], ["O", 0.1263, 0.0949, 0.8397], ["O", 0.1816, 0.6285, 0.9108], ["O", 0.3243, 0.6864, 0.963], ["O", 0.9991, 0.0245, 0.6375], ["O", 0.1856, 0.0161, 0.6882], ["O", 0.5494, 0.4656, 0.9123]]}, "definitions": "The barrier for holes is the channel's valence edge less the insulator's, and that for electrons is the insulator's conduction edge less the channel's. By our own rule, the glass's valence edge passes over one filled level for every 20 anions, which in oxides usually puts it 0.2 to 0.7 eV under the highest, and with nitrogen can put it further. Its conduction edge passes over up to as many empty levels that are spread over fewer than ten atoms.", "run_times": ["r²SCAN and HSE06 on the channel's crystal (4 atoms): 11 s on 16 vCPUs (Intel Xeon).", "melt, quench and vibrations of the glass with PET-MAD, 6 runs (102 atoms): 1,448 to 2,273 s each on 4 vCPUs (AMD EPYC).", "r²SCAN relaxation of the glass in the DFT code, 6 runs (102 atoms): 154 to 651 s each on 16 vCPUs (AMD EPYC, Intel Xeon).", "levels of the glass in the DFT code, once with HSE06 and twice with dielectric-dependent PBE0, 6 runs (102 atoms): 283 to 591 s each on 16 vCPUs (AMD EPYC, Intel Xeon).", "melt and quench of the insulator on the channel with PET-MAD, 10 runs (279 atoms): 979 to 2,187 s each on 16 vCPUs (AMD EPYC, Intel Xeon).", "r²SCAN relaxation of the stack in the DFT code, 10 runs (369 atoms): 374 to 699 s each on 16 vCPUs (AMD EPYC)."]}